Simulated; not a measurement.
{"formula": "Sr3TiTaO7", "space_group": "Imm2", "property": "phonon spectrum", "method": {"name": "harmonic phonons by finite displacements in r²SCAN+U", "program": "The DFT code for the forces and phonopy 4.13 for the interpolation, with our own scripts for the force constants and sums", "known_error": "Our tests against measurement had no spectrum whose electrons changed their state."}, "notes": ["Wavevectors q are in the reciprocal axes of the conventional cell.", "The values leave out spin–orbit coupling.", "The remaining notes are on the crystal's structure and ground state.", "r²SCAN+U can choose the wrong magnetic order, or give one to a crystal that really has none.", "A U can give moments to a compound with one d electron that really has none, as it does the metal SrVO₃, and VO₂, whose ions really pair.", "With a U, an order of the d orbitals can distort a crystal far more than it really does."], "caution": "Some of these results are doubtful; see the notes after them.", "values": {"has_imaginary_modes": null, "highest_frequency_cm-1": null, "mean_frequency_cm-1": null, "zero_point_energy_meV_per_atom": null, "vibrational_entropy_J_per_K_mol_atoms": null, "isochoric_heat_capacity_J_per_K_mol_atoms": null}, "structure": {"cell": {"a": 3.965, "b": 3.99, "c": 20.659}, "sites": [["Sr", "2a", 0, 0, 0], ["Sr", "2a", 0, 0, 0.1726], ["Sr", "2a", 0, 0, 0.3713], ["Ti", "2a", 0, 0, 0.5827], ["Ta", "2a", 0, 0, 0.7799], ["O", "2a", 0, 0, 0.4862], ["O", "2a", 0, 0, 0.686], ["O", "2a", 0, 0, 0.8777], ["O", "2b", 0, 0.5, 0.0886], ["O", "2b", 0, 0.5, 0.2819], ["O", "2b", 0, 0.5, 0.5861], ["O", "2b", 0, 0.5, 0.7821]], "relaxed_in": "r²SCAN+U (U = 1.4 eV on Ti)", "starting_structure": "a calculated one, made by putting other elements into a structure from the Materials Project or the Crystallography Open Database and relaxing it with the learned potential PET-OMat"}, "ground_state": {"method": "r²SCAN+U", "program": "dft", "energy_above_hull_meV_per_atom": 18, "magnetic_order": "ferromagnetic", "kind_of_order_is_decided_in_this_method": false}, "notes_on_the_results": {"notes": ["Those differ slightly, which adds to the error of any difference between the runs, and can by itself fail a check.", "The spectrum isn't settled, since shifts of the atoms by about 0.003 Å changed the energy or the moments by more than harmonic forces allow.", "So the following numbers, which the forces give all the same, don't count as values. They may be far off, and show neither that the crystal is stable nor that it would distort. They were found by frozen waves at 5 distinct wavevectors, interpolated by phonopy from a superlattice that is at least 7 Å across. The lowest mode is 1638i cm⁻¹ at q = (0, 1/2, 1/2).", "At Γ the optical modes are at 72, 75, 80, 95, 116, 117, 129, 132, 150, 166, 188, 192, 217, 219, 220, 237, 263, 280, 288, 295, 304, 340, 347, 349, 354, 449, 489, 526, 549, 611, 643, 651 and 660 cm⁻¹. The whole spectrum's top is 858 cm⁻¹.", "On the zone's boundary, where a wave doubles the cell, the lowest mode at each point is 1638i cm⁻¹ at q = (0, 1/2, 1/2), 989i cm⁻¹ at q = (1/2, 1/2, 0), 38 cm⁻¹ at q = (0, 0, 1) and 40 cm⁻¹ at q = (1/2, 0, 1/2).", "With every imaginary mode, which is 6.1% of all, taken as a real one of the same size, the sums over the zone give a mean frequency of 309 cm⁻¹, a zero-point energy of 57.4 meV per atom, and at 298 K an entropy of 24.3 and a heat capacity of 20.2 J/(K·mol of atoms).", "The remaining notes are on the crystal's structure and ground state.", "The crystal's structure is within 0.1 Å of space group I4mm.", "The crystal's relaxation began in space group I4mm with 12 atoms in the primitive cell, and didn't keep that symmetry.", "The magnetic order is undecided, since the lowest states are too close to rank with confidence.", "The ground state's Fermi level lies about 1.2 eV above a gap of about 2.3 eV, with 1 electron between them for every 12 atoms.", "The crystal comes out as a metal with its U, which suits insulators: a U favours moments, and an order of charges or orbitals that would open a gap can be missed."]}, "run_times": {"this_property": ["r²SCAN+U single point, 102 runs (spin-polarised): from 34 s (12 atoms, 480 k-points) to 14 min (24 atoms, 240 k-points) on 16 vCPUs, summing to 5.5 h.", "r²SCAN+U single point, with its SCF unconverged, 6 runs (24 atoms, 240 k-points, spin-polarised): 16 to 34 min each on 16 vCPUs (AMD EPYC), summing to 2.5 h.", "r²SCAN+U single point, 3 runs (24 atoms, 240 k-points, spin-polarised): 12 to 15 min each on 32 vCPUs (AMD EPYC), summing to 42 min.", "phonopy, phonon spectrum and thermal properties from given force constants (12 atoms): 2 s on 4 vCPUs (Intel Xeon).", "Together these used 150 vCPU-hours."]}}